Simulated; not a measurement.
{"formula": "C26H36Cd2N2S6", "space_group": "P-1", "property": "effective masses", "method": {"name": "r²SCAN+rVV10 without spin–orbit coupling or phonons, as the bare bands' conductivity masses, averaged over each edge's carriers at 300 K", "program": "The DFT code and BoltzTraP2 26.3.1"}, "notes": ["A carrier's mass is the harmonic mean over directions.", "The distance to the next band is the least at one k-point, among the states within 0.1 eV of the edge.", "Values are capped at 50 mₑ. A heavier mass is only rough, and the interpolation's noise can make it far too light.", "Coordinates of k are in the reciprocal axes of the conventional cell.", "The remaining notes are on the crystal's structure and ground state.", "The gap in r²SCAN+rVV10 is typically 20 to 30% too narrow, by our tests."], "caution": "Some of these results are doubtful; see the notes after them.", "values": {"electron_mass_mₑ": 5.9, "electron_masses_by_direction_mₑ": {"at 9° from [1−11]": 3.3, "at 20° from the normal to the ac plane": 7.8, "at 10° from [10−1]": 13}, "electron_density_of_states_mass_mₑ": 5.8, "effective_density_of_conduction_states_at_300_K_per_cm3": 3.5e+20, "conduction_bottom_at": "zone-boundary point k = (0, 0.5, 0)", "distance_to_the_next_conduction_band_eV": 0.01, "hole_mass_mₑ": 8.3, "hole_masses_by_direction_mₑ": {"at 3° from [01−1]": 3.0, "at 5° from the normal to the bc plane": "over 50", "at 13° from [011]": "over 50"}, "hole_density_of_states_mass_mₑ": 11, "effective_density_of_valence_states_at_300_K_per_cm3": 8.9e+20, "valence_top_at": "zone-boundary point k = (−0.5, 0.5, 0.5)", "distance_to_the_next_valence_band_eV": 0.01}, "structure": {"cell": {"a": 8.664, "b": 9.319, "c": 11.225, "alpha": 105.24, "beta": 107.44, "gamma": 102.08}, "sites": [["N", "2i", 0.1419, 0.0478, 0.2813], ["H", "2i", 0.0521, 0.8782, 0.8257], ["H", "2i", 0.0116, 0.1878, 0.8032], ["H", "2i", 0.1059, -0.0281, 0.7177], ["H", "2i", 0.0283, 0.8972, 0.0805], ["H", "2i", 0.0386, 0.2235, 0.3509], ["H", "2i", 0.1229, 0.4206, 0.1917], ["H", "2i", 0.1342, 0.501, 0.8345], ["H", "2i", 0.1941, 0.8472, 0.185], ["H", "2i", 0.1132, 0.9517, 0.427], ["H", "2i", 0.2471, 0.1501, 0.4914], ["H", "2i", 0.2507, 0.5959, 0.4593], ["H", "2i", 0.3348, 0.8067, 0.7726], ["H", "2i", 0.2278, 0.1547, 0.1584], ["H", "2i", 0.3124, 0.2719, 0.3309], ["H", "2i", 0.3686, 0.7229, 0.9648], ["H", "2i", 0.3219, 0.9945, 0.4225], ["H", "2i", 0.4446, 0.6462, 0.3459], ["H", "2i", 0.386, 0.111, 0.2742], ["Cd", "2i", 0.4031, 0.3669, 0.829], ["C", "2i", -0.0052, 0.1101, 0.2716], ["C", "2i", 0.069, 0.455, 0.1072], ["C", "2i", 0.0764, 0.5002, 0.9078], ["C", "2i", 0.0844, 0.8891, 0.1782], ["C", "2i", 0.1477, 0.4541, 0.0152], ["C", "2i", 0.2119, 1.0354, 0.4161], ["C", "2i", 0.2773, 0.1547, 0.2598], ["C", "2i", 0.3599, 0.5532, 0.4775], ["C", "2i", 0.407, 0.8929, 0.8719], ["C", "2i", 0.3858, 0.4711, 0.5663], ["C", "2i", 0.4273, 0.8449, 0.9812], ["C", "2i", 0.4788, 0.0497, 0.8887], ["C", "2i", 0.4707, 0.581, 0.4128], ["S", "2i", 0.2351, 0.4341, 0.6397], ["S", "2i", 0.3243, 0.3835, 0.0348], ["S", "2i", 0.4504, 0.1082, 0.7481]], "relaxed_in": "r²SCAN+rVV10", "starting_structure": "a measured one from the Crystallography Open Database"}, "ground_state": {"method": "r²SCAN+rVV10", "program": "dft", "energy_above_hull_meV_per_atom": 146, "magnetic_order": "none"}, "notes_on_the_results": {"notes": ["The conduction band comes within 0.02 eV of its bottom at the zone-boundary point k = (−0.5, 0.5, 0.5) too.", "Holes, whose edge lies at the zone-boundary point k = (−0.5, 0.5, 0.5): 3.00 mₑ at 3° from [01−1], 53 at 5° from the normal to the bc plane and 110 at 13° from [011], with a harmonic mean of 8.31. Their density-of-states mass, with all bands and valleys, is 10.8 mₑ. At the edge's own wavevector, the next band lies 0.16 eV lower. Among the states within 0.1 eV of the edge, that vertical distance falls to about 0.01 eV.", "The remaining notes are on the crystal's structure and ground state.", "The crystal's relaxation moved far from the starting structure.", "Its volume ends 6% smaller than in the measured structure from which it began."], "on_the_method": {"known_error": "We have no test on bands as narrow as its electrons' and holes', whose masses depend strongly on the functional, and whose real carriers often hop as small polarons."}}, "run_times": {"this_property": ["r²SCAN+rVV10 single point with band energies, 5 runs (72 atoms, 12 k-points): from 16 s (bands at 42 k-points) to 1.9 min (bands at 320 k-points) on 16 vCPUs (AMD EPYC), summing to 7.0 min.", "BoltzTraP2, band interpolation and Boltzmann transport (72 atoms, 8 bands, 565 irreducible k-points): 5 s on 4 vCPUs (Intel Xeon).", "Together these used 1.9 vCPU-hours."]}}